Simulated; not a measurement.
{"formula": "Y2Zn", "space_group": "Pnma", "property": "optical response and colour of a metal", "method": {"name": "r²SCAN", "program": "dft", "known_error": "In our tests on 21 metals, its reflectance near 633 nm missed the measured one by 4 percentage points in the median, but by 19 to 28 in copper, TiN and AuAl₂, and in an earlier test by 38 in VN."}, "notes": ["The spectrum is that of independent particles, without local fields or spin–orbit coupling. The free electrons' damping isn't calculated, but taken as 0.1 eV. The transitions between bands are smeared by 0.1 eV, and their lifetimes, which would smooth peaks and dips, are left out.", "A reflectance is a flat surface's at normal incidence, and the colour is that of its mirror reflection in daylight. They and ε are means over polarisations. The film is free-standing and has that mean ε, and the sunlight is AM1.5G. The sphere is far smaller than the wavelength, and a value for a range is a mean over photon energy. The dip is the lowest clear local minimum from 390 to 750 nm, and its place is only rough.", "The lowest plasmon is taken as the first energy at which ε₁ rises through zero with an ε₂ under 2, or under 5 if that zero is sharp. The strongest peak of energy loss can lie far higher. Over 8 eV ε₁ often grazes zero, so the plasmon can be many eV wide, and another zero could have counted. Its energy hasn't been tested against measurement."], "values": {"unscreened_plasma_energy_of_free_electrons_eV": 1.51, "least_unscreened_plasma_energy_over_polarisations_eV": 1.35, "polarisation_of_plasmon_and_onset": "along c", "lowest_plasmon_eV": 12.62, "interband_onset_eV": null, "reflectance_percent": {"450 nm": 48, "550 nm": 54, "633 nm": 57, "650 nm": 58}, "permittivity_at_633_nm": {"ε1": -4.4, "ε2": 18}, "dip_in_reflectance": {"wavelength_nm": 460, "reflectance_percent": 48}, "interband_ε2": {"0.5 eV": 50, "0.75 eV": 50, "1 eV": 40, "1.25 eV": 29, "1.5 eV": 29, "2 eV": 17, "3 eV": 12, "5 eV": 4.8}, "plasmonic_quality_−ε1/ε2_at_633_nm": 0.25, "colour_CIELAB": {"L*": 78, "a*": 0, "b*": 5, "C*": 5}, "sunlight_absorbed_by_an_opaque_piece_percent": 43, "daylight_through_a_10_nm_film_percent": 29, "width_of_hyperbolic_range_eV": 0.0, "absorption_of_a_small_sphere_in_water_um2_per_um3": {"400 to 700 nm": 19, "700 to 1350 nm": 4.9}, "mean_interband_ε2_from_800_to_2500_nm": 39}, "structure": {"cell": {"a": 6.851, "b": 5.018, "c": 9.035}, "sites": [["Y", "4c", 0.0149, 0.25, 0.1886], ["Y", "4c", 0.1639, 0.25, 0.5785], ["Zn", "4c", 0.2326, 0.25, 0.9008]], "relaxed_in": "r²SCAN", "starting_structure": "a calculated one from the Open Quantum Materials Database"}, "ground_state": {"method": "r²SCAN", "program": "dft", "energy_above_hull_meV_per_atom": 0, "magnetic_order": "none"}, "notes_on_the_results": {"notes": ["The free electrons' plasma energy is 1.51 eV (1.6 along a, 1.4 along b and 1.6 along c). The plasmon is given for light polarised along c, where the crystal conducts best. That polarisation's ε₁ first rises through zero at 0.14 eV, but with an ε₂ of 114 that is too damped to count as a plasmon. The lowest zero that is sharp, or has little loss, is the plasmon at 12.62 eV.", "Up to 8 eV, the mean ε₂ of the transitions between bands has local peaks of 49 at 0.6 eV and 4.8 at 6.9 eV. For light polarised along c, the ε₂ of the transitions between bands is already over 1 at 0.3 eV, the lowest energy that is looked at, so no onset is given. A clear window, in which it stays under 1 just above the plasmon, is looked for only where the plasmon lies under 5 eV.", "At 633 nm, by axis, ε is −4.5 + 17i along a, 2.1 + 17i along b and −11 + 19i along c. Depending on the polarisation, it reflects 57% along a, 49% along b and 66% along c, a contrast of 17 points.", "The absorption of a small sphere of it in water has no strong, clear peak between 0.5 and 5 eV, but rises to 92 μm² per μm³ by 5 eV. The sphere's plasmon needs ε₁ near −3.5 and a small ε₂.", "From 1.52 eV to 2.88 eV, ε₁ is negative for one polarisation and positive for another, and that is the widest of several such stretches. But to count as hyperbolic it has to be larger in size than ε₂ in both, and no such range is 0.05 eV wide. Within that stretch it comes nearest at 1.80 eV, where ε is −4.8 + 22i along a, 2.8 + 18i along b and −11 + 25i along c."]}, "run_times": {"this_property": ["r²SCAN single point with independent-particle optics (12 atoms, 200 k-points, 126 empty bands, k·p interpolation between the k-points): 38 min on 4 vCPUs (AMD EPYC)."]}}